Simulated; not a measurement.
{"property": "capture of carriers at a defect's level", "host": "rhombohedral LaAlO₃", "formula": "LaAlO3", "space_group": "R-3c", "defect": "Fe on a site of Al", "symbol": "Fe_Al", "level": "(0/-1)", "series": ["Capture at the levels of Fe_Al in rhombohedral LaAlO₃", "Capture at the (0/-1) level of Fe_Al in rhombohedral LaAlO₃, alone and with a neighbouring defect", "Capture at the (0/-1) level of defects on a site of Al in rhombohedral LaAlO₃", "Capture at the (0/-1) level of Fe on a cation's site, in several hosts"], "method": "Every value is calculated by DFT, and not measured, in our plane-wave PAW DFT code. Each is under its method's name: the screened hybrid HSE06; DD-r²SCAN, which is r²SCAN with a share of 1/ε∞ = 0.226 of unscreened exact exchange; the middle-range hybrid HISS; or plain r²SCAN, whose gap is too narrow. The cell has 160 sites, on r²SCAN's lattice, with one mean-value k-point and smooth cutoffs centred on 510 eV (HSE06 and HISS) and 540 eV (DD-r²SCAN and r²SCAN). Each charge's start came from a search of many sites, shapes and spins in r²SCAN and HSE06. HSE06 relaxed those starts. To find two states that a downhill path joins, one charge's structure is then given the other charge and relaxed. Each method relaxed both states at those spins, and followed each along the line through the minima, with closed shells kept unpolarised. Lower electronic states were searched for at both minima's structures, and not at the other points. The points take a looser SCF tolerance than the default, which moved a test's energy by under 0.2 meV. Where the carrier leaves its orbital on the defect, the difference of the two curves is extended as a straight line. Levels have Kumagai and Oba's correction (Phys. Rev. B 89, 195205), and count from that method's own band edges. The ions beyond the cell are added, as a second vibration that a point charge displaces, to the relaxation energies, Huang–Rhys factors, light, barriers and cross-sections. Cross-sections follow Alkauskas, Yan and Van de Walle (Phys. Rev. B 90, 075202), on each method's anharmonic curves. All take HSE06's electron–phonon coupling with the bands within 26 meV of the edge, uncorrected for the cell's charge, and a point charge's Sommerfeld factor at HSE06's harmonic mean mass. That analysis is by our own code. There is no spin–orbit coupling, dispersion term, vibrational entropy or narrowing of the gap by vibrations.", "lab_check": {"result": "This kind missed most of the marks that were set before it was compared with measurements. Only its levels passed. The figures are HSE06's, mostly for Si, Ge and GaN, and no gate oxide or silicon nitride was checked.", "levels": "Passed in HSE06 and DD-r²SCAN, and missed in the other two. 55 of 57 were found, and missed by 0.13 eV on average (10% of the gap), and by up to 0.67. DD-r²SCAN's missed by 0.13, HISS's by 0.18 and r²SCAN's by 0.28. Differences within a host missed by 0.14 eV, which is 90% of their mean size, though those over 0.2 eV had the right sign in 93% of pairs. The only three in oxides (Ga₂O₃ and ZnO) were all about 0.4 eV too shallow (34 to 71% of their depth). HSE06's gaps of GaN and AlN are 8% too narrow, and the other hybrids' 5 to 16% too wide. Oxides' gaps may be further off.", "relaxation_energies": "Missed. 20 were too large by 0.17 eV on average (53% of the measured mean), as an offset and not a factor, and the other hybrids' were larger still. In GaN about 0.07 eV of that comes from how the measured ones are defined. Changes within a host were good to 28%, and those over 0.1 eV had the right sign in 96% of pairs. Ten phonon energies were 37% too low, largely as they leave out the ions beyond the cell.", "light": "Missed. All 16 energies were too low, by 0.45 eV on average (17%; DD-r²SCAN's missed by 12% and HISS's by 11%) and by up to 1.3 in ZnO, though changes over 0.2 eV within a host all had the right sign. Ten widths in GaN were within 11% on average, but their order was unreliable.", "cross_sections": "Missed badly. 30 of 44 got a value. The 16 that release under three times their relaxation energy were off by a median factor of 10, and by up to 10⁵. The other 14 were off by a median factor of about 6,000, and by up to 10¹⁰ or more, nearly all too low, as were all 7 at attractive centres.", "barriers": "Missed. The cross-sections' own had a value for only 11, which missed by 0.02 eV on average, or as much as their size. Of the 16 classical barriers on the curves, 8 were under 0.1 eV, and the rest were 0.12 to 2.3 eV. So a high barrier or a small cross-section here doesn't show that the real capture is slow."}, "known_error": "A random sample, of 69 levels of 25 defects, was repeated in HSE06 in a cell about twice as large, at one k-point. In gaps over 2 eV the levels moved by 0.3% of the gap on average, the relaxation energies by 1.5% of their mean and the barriers by 5% of theirs. In narrower gaps those were 1.3%, 7% and 27%, the last mostly in a few cases. Cross-sections typically moved under twofold, but at worst by over 10⁵ (in Ge). By the later, fuller set of those repeats, about one in nine distances between the minima, and one in seven Huang–Rhys factors, moved by 10% or more. Searching 26 crossings in all coordinates changed their barriers by about 20% of their mean, and lowered 5 by over 0.1 eV. In a small cell, VASP's HSE06 repeated 172 sums of the two relaxation energies to 0.3% of their mean in the wider gaps, and to 0.5% in the narrower. In one more it ended in another electronic state, and was 55% higher. A barrier that rests on an extended curve is rough. Searching 47 defects again, with three times the random moves, found a state that was over 0.1 eV lower at 5 of their 154 stable charges (3%), all in oxides.", "definitions": "Q is the mass-weighted distance along the straight line from the higher charge's minimum (x = 0) to the lower's (x = 1). A charge's relaxation energy is its energy at the other's structure above its own minimum. Its phonon energy is from the cell's curvature along Q about that minimum, and its Huang–Rhys factor counts the phonons in its relaxation. A barrier on the curves is the least classical energy at which the two states meet, with the carrier at its band's edge. Tunnelling or a crossing off the line can make a real activation energy far lower, and a repulsive centre's field adds to it. Marcus's is (released − λ)²/4λ, for the mean relaxation energy λ, where the two are within twofold. A capture is inverted if it releases more than the final charge's relaxation energy. Light's energies are vertical ones, between the level and that band's edge. They're given where they lie in the gap and both charges keep the carrier on the defect, and don't show that it glows. A width is at half height, for a Gaussian. It takes one vibration along the line for all those in the cell, and so is narrower than they would give wherever soft and stiff ones both take part. A cross-section is for direct capture by many phonons alone, into one final structure, and is the coefficient over √(3kT/m), with the density-of-states mass. It leaves out capture through excited or hydrogen-like states, other vibrations, Auger capture and light, so a real one can be far larger. The carrier is taken to be in its band, though many oxides trap holes by themselves. A host's atom between the sites, with an empty site beside it, has sometimes just swung aside by about 1 Å, with its bonds whole. A small v is a vacancy.", "band_gap_eV": {"HSE06": 5.47, "DD-r²SCAN": 6.24, "HISS": 6.16, "r²SCAN": 4.39}, "level_above_valence_band_eV": {"HSE06": 3.68, "DD-r²SCAN": 4.3, "HISS": 4.0, "r²SCAN": 3.16}, "distance_between_the_minima_u½Å": {"HSE06": 2.06, "DD-r²SCAN": 1.98, "HISS": 1.97, "r²SCAN": 2.02}, "longest_move_of_an_atom_Å": {"HSE06": 0.08, "DD-r²SCAN": 0.09, "HISS": 0.09, "r²SCAN": 0.08}, "part_of_each_relaxation_energy_from_ions_beyond_the_cell_eV": 0.33, "states": [{"charge": 0, "net_spin_μB": 5, "structure_in_HSE06": "One Fe lies on a 6-fold site of Al, with 6 O at 1.98 Å.", "relaxation_energy_eV": {"HSE06": 1.02, "DD-r²SCAN": 1.06, "HISS": 1.1, "r²SCAN": 0.9}, "phonon_energy_meV": {"HSE06": 37, "DD-r²SCAN": 40, "HISS": 41, "r²SCAN": 35}, "Huang_Rhys_factor": {"HSE06": 23.0, "DD-r²SCAN": 22.0, "HISS": 23.0, "r²SCAN": 21.0}}, {"charge": -1, "net_spin_μB": 4, "structure_in_HSE06": "One Fe lies on a 6-fold site of Al, with 6 O at 2.03 to 2.05 Å.", "relaxation_energy_eV": {"HSE06": 1.0, "DD-r²SCAN": 1.04, "HISS": 1.09, "r²SCAN": 0.87}, "phonon_energy_meV": {"HSE06": 36, "DD-r²SCAN": 39, "HISS": 40, "r²SCAN": 34}, "Huang_Rhys_factor": {"HSE06": 23.0, "DD-r²SCAN": 23.0, "HISS": 23.0, "r²SCAN": 20.0}}], "electron_capture": {"reaction": "Fe_Al(0) + e⁻ → Fe_Al(-1)", "centre": "neutral", "energy_released_eV": {"HSE06": 1.79, "DD-r²SCAN": 1.94, "HISS": 2.16, "r²SCAN": 1.23}, "barrier_rests_on_an_extended_curve_in": "HSE06, DD-r²SCAN, HISS and r²SCAN", "barrier_on_the_curves_eV": {"r²SCAN": 0.04}, "Marcus's_barrier_eV": {"HSE06": 0.15, "DD-r²SCAN": 0.19, "HISS": 0.26, "r²SCAN": 0.03}, "emitted_light_eV": {"HSE06": 0.78, "DD-r²SCAN": 0.9, "HISS": 1.07, "r²SCAN": 0.36}, "its_width_at_0_K_eV": {"HSE06": 0.52, "DD-r²SCAN": 0.54, "HISS": 0.56}, "absorbed_light_that_frees_the_carrier_eV": {"HSE06": 2.8, "DD-r²SCAN": 3.0, "HISS": 3.25, "r²SCAN": 2.13}, "doubts_on_the_cross_section": "The coupling along the line is very weak, as it is where symmetry forbids it, so other vibrations, or a band just past the edge, may carry the capture. With the coupling at Fe_Al(0) instead, HSE06 gives 2.9e-20 cm².", "direct_multiphonon_cross_section_at_300_K_cm²": {"HSE06": 6.3e-19, "DD-r²SCAN": 2.3e-19, "HISS": 5e-20, "r²SCAN": 1e-17}, "its_range_among_the_hybrids_in_decades": 1.1, "in_HSE06": {"coupling_eV_per_u½Å": 0.0018, "coupling_taken_at": "Fe_Al(-1)", "Sommerfeld_factor_at_300_K": 1.0, "coefficient_at_300_K_cm³_per_s": 9.7e-12, "cross_section_cm²": {"150 K": 4.1e-19, "450 K": 1.1e-18}, "its_activation_energy_near_300_K_eV": 0.03}}, "hole_capture": {"reaction": "Fe_Al(-1) + h⁺ → Fe_Al(0)", "centre": "attractive", "energy_released_eV": {"HSE06": 3.68, "DD-r²SCAN": 4.3, "HISS": 4.0, "r²SCAN": 3.16}, "barrier_on_the_curves_eV": {"DD-r²SCAN": "over 2.5"}, "Marcus's_barrier_eV": {"HSE06": 1.77, "DD-r²SCAN": "over 2.5", "HISS": 1.94, "r²SCAN": 1.46}, "emitted_light_eV": {"HSE06": 2.66, "DD-r²SCAN": 3.25, "HISS": 2.9, "r²SCAN": 2.26}, "its_width_at_0_K_eV": {"HSE06": 0.53, "DD-r²SCAN": 0.55, "HISS": 0.56, "r²SCAN": 0.5}, "absorbed_light_that_frees_the_carrier_eV": {"HSE06": 4.68, "DD-r²SCAN": 5.35, "HISS": 5.09, "r²SCAN": 4.03}, "doubts_on_the_cross_section": "In HSE06 the capture releases over three times its relaxation energy, where one vibration gives far too little, and other routes usually take over. The coupling along the line is very weak, as it is where symmetry forbids it, so other vibrations, or a band just past the edge, may carry the capture. The coupling is that of one of several orbitals of nearly the same energy, so the carrier's own may differ. An attractive centre often captures much faster through its hydrogen-like states.", "direct_multiphonon_cross_section_at_300_K_cm²": {"HSE06": "under 1e-24", "DD-r²SCAN": "under 1e-24", "HISS": "under 1e-24", "r²SCAN": "under 1e-24"}, "in_HSE06": {"coupling_eV_per_u½Å": 0.0033, "coupling_taken_at": "Fe_Al(0)", "Sommerfeld_factor_at_300_K": 7.6}}, "agreement_between_methods": {"the_level_lies": {"in the gap's upper half": "HSE06, DD-r²SCAN, HISS and r²SCAN"}, "the_lower_barrier_on_the_curves_is": {"the electron's": "HSE06, DD-r²SCAN, HISS and r²SCAN"}, "the_electron's_capture_is": {"inverted": "HSE06, DD-r²SCAN, HISS and r²SCAN"}, "the_hole's_capture_is": {"inverted": "HSE06, DD-r²SCAN, HISS and r²SCAN"}, "range_of_λ_among_the_hybrids_as_percent_of_its_mean": 8}, "atoms_in_HSE06": {"orbital_that_takes_the_carrier": "By Löwdin's projections at x = 0.5 and one k-point, which can make like atoms differ, it has 85% on Fe1 (mostly d), and 0% on the half of the atoms that is furthest from the defect.", "bonds_and_near_distances_that_change_most_Å_from_0_to_-1": ["La2–O9 2.681 → 2.762", "La1–O10 2.682 → 2.762", "La2–O7 2.675 → 2.755", "La1–O8 2.675 → 2.755", "O5–Fe1 1.976 → 2.054", "O6–Fe1 1.976 → 2.054"], "columns": "atom | place at x = 0, in Å from the defect's middle | move to x = 1, in Å | moments at x = 0 and 1, in μB | Bader charges likewise", "nearest_atoms": ["O1 | 0.23 1.61 1.13 | 0.01 0.07 0.00 | 0.12 0.06 | -1.49 -1.51", "O2 | -0.23 -1.61 -1.13 | -0.01 -0.07 0.00 | 0.12 0.06 | -1.49 -1.51", "O3 | -1.27 1.00 -1.13 | -0.03 0.05 -0.02 | 0.12 0.07 | -1.49 -1.51", "O4 | 1.27 -1.00 1.13 | 0.03 -0.05 0.02 | 0.12 0.07 | -1.49 -1.51", "O5 | 1.51 0.60 -1.13 | 0.08 0.00 -0.03 | 0.12 0.05 | -1.49 -1.51", "O6 | -1.51 -0.60 1.13 | -0.08 0.00 0.03 | 0.12 0.05 | -1.49 -1.51", "La1 | 0.00 0.00 3.29 | -0.01 -0.01 -0.08 | 0.01 0.00 | 2.19 2.19", "La2 | 0.00 0.00 9.82 | 0.01 0.01 0.08 | 0.01 0.00 | 2.19 2.19", "O7 | -1.25 -0.94 7.65 | 0.00 0.00 -0.01 | 0.00 0.00 | -1.59 -1.60", "O8 | 1.25 0.94 5.46 | 0.00 0.00 0.00 | 0.00 0.00 | -1.59 -1.60"], "about_those_places": "The cell is periodic, and some of these atoms lie nearer to each other, or to the defect's middle, by their images in the next cell than by these places."}, "curves_in_HSE06": {"columns": "x | Q in u½Å | the cell's energy in eV above its own minimum, of Fe_Al(0) | of Fe_Al(-1). Brackets mark a point that the curve leaves out, as one charge's electrons are changing their state there or before it, and a dash one that wasn't obtained.", "points": ["-1.88 | -3.88 | 2.606 | –", "-1.39 | -2.87 | 1.405 | –", "-0.92 | -1.89 | 0.604 | –", "-0.45 | -0.92 | 0.143 | (1.403)", "0.00 | 0.00 | 0.000 | 0.674", "0.25 | 0.52 | 0.044 | 0.379", "0.50 | 1.03 | 0.174 | 0.168", "0.75 | 1.55 | 0.390 | 0.042", "1.00 | 2.06 | 0.690 | 0.000", "1.46 | 3.01 | 1.448 | 0.139", "1.95 | 4.02 | 2.562 | 0.599", "2.45 | 5.06 | 4.009 | 1.398", "2.98 | 6.15 | 5.856 | 2.597"]}, "host_crystal": {"primitive_cell_Å": ["-2.6844 1.5498 4.3704", "-2.6844 -1.5498 -4.3704", "0.0000 -3.0997 4.3704"], "supercell_matrix": [[-1, 1, -1], [-1, 1, 3], [3, 1, -1]], "nearest_image_Å": 13.1, "means_over_directions_in_r²SCAN": {"optical_permittivity": 4.42, "static_permittivity": 27.1, "mean_longitudinal_optical_phonon_meV": 78}, "masses_of_one_band_and_valley_in_HSE06": {"electron": {"density_of_states": 0.57, "harmonic_mean": 0.56}, "hole": {"density_of_states": 2.6, "harmonic_mean": 1.6}}}, "run_times": ["HSE06 relaxation and search for lower electronic states in our DFT code, 3 runs (160 atoms): 33 to 84 s each on one H100.", "HSE06 in our DFT code: both charges' relaxations, the points of both curves, and the searches for lower electronic states (160 atoms): 371 s on one H100.", "HSE06 relaxation of the perfect supercell, and band edges in the primitive cell, in our DFT code (160 atoms): 13 s on one H100.", "HSE06 electron–phonon couplings with the band edges in our DFT code (160 atoms): 223 s on one H100.", "DD-r²SCAN in our DFT code: both charges' relaxations, the points of both curves, and the searches for lower electronic states (160 atoms): 523 s on one H100.", "DD-r²SCAN relaxation of the perfect supercell, and band edges in the primitive cell, in our DFT code (160 atoms): 14 s on one H100.", "HISS in our DFT code: both charges' relaxations, the points of both curves, and the searches for lower electronic states (160 atoms): 524 s on one H100.", "HISS relaxation of the perfect supercell, and band edges in the primitive cell, in our DFT code (160 atoms): 25 s on one H100.", "r²SCAN in our DFT code: both charges' relaxations, the points of both curves, and the searches for lower electronic states (160 atoms): 2,903 s on 32 vCPUs (AMD EPYC 9755).", "r²SCAN relaxation of the perfect supercell, and band edges in the primitive cell, in our DFT code (160 atoms): 40 s on 32 vCPUs (Intel Xeon)."]}